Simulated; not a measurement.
{"film": "Mo5Si3", "face": "Mo₅Si₃(110)", "precursor": "MoBr4", "co_reactants": ["SiH3CH3"], "about": "A calculated cycle of thermal atomic layer deposition (ALD), in growth on one face of the film itself, so it says nothing of nucleation on another material. Its values are calculated, and use a measurement only where they say so. The precursor and the process may never have been tried, and volatility wasn't calculated. * marks an adsorbed species, (g) a gas and (s) a solid. Formulas show which atoms are joined, and no multiple bonds.", "caveat": "In rev-vdW-DF2's tests of this slab with Cl, CO and an adatom, a finer k-mesh than the energies' moved an energy of adsorption by up to 0.01 eV (0.7%), a wider cell (where the site was the same) by 0.010 eV (0.5%), and more held layers by 0.11 eV (5.8%), where the percentages are of those energies' mean size.", "series": ["Thermal ALD on Mo₅Si₃(110) with SiH3CH3, in which the metal's precursor changes", "Thermal ALD on Mo₅Si₃(110) from MoBr4, in which the co-reactant changes", "Thermal ALD from MoBr4 and SiH3CH3, in which the film or its face changes"], "conditions": "MoBr4 at 10 Pa for 2 s, then SiH3CH3 at 100 Pa for 10 s, each followed by 5 s in vacuum.", "method": {"slab": "The slab was cut from the crystal at rev-vdW-DF2's lattice (a = 9.661, c = 4.905 Å), and is 6.8 Å thick, with its lowest 39% of atoms held and Si outermost. In rev-vdW-DF2 it had the lowest surface energy of 18 endings of 3 low-index faces that aren't polar, each in its smallest cell, at chemical potentials midway between those of the film's equilibria with its two neighbouring solids.", "dft": "Plane-wave PAW DFT in our DFT code. Each adsorbed fragment and each step was calculated alone on a slab about 11 to 14 Å wide. Learned potentials proposed poses and paths, and rev-vdW-DF2 gave the structures and the adsorbates' harmonic vibrations. r²SCAN+rVV10, optB88-vdW and RPBE are single points on those. optB88-vdW is close kin to rev-vdW-DF2, so their agreement shows little. RPBE has no dispersion, and can leave a molecule unbound on those structures, which acts as a false barrier to its landing, so its kinetics means little for bulky precursors.", "network": "The steps were listed by rule: the loss of each ligand, the scissions of small fragments, chosen transfers of H and of ligands, and the ways to volatile products. A step outside that list may be faster. A metal complex or silane that any of our cycles doses is taken only in the pose in which it lands, even where a step makes it on the face. Some have a form that is lower by 0.2 to about 2 eV, so such a step can be far too slow. No step here joins C* to C2*, which can matter. ", "rates": "Harmonic transition-state theory, on the adsorbates' own modes less a saddle's lowest, with those under 50 cm⁻¹ raised to that, and ideal gases with their full entropy. There's no tunnelling, and equivalent paths count once. Diffusion and a molecule's landing in its adsorbed state are assumed to have no barrier. An atom joins or leaves a solid, with no barrier, as a bare adatom. On a flat face a lone one usually lies well above the solid, so the last ligand may leave more easily at a real step or island. A metal atom can also do so with one of the face's O, as at a kink, and in a further run with one halogen. Either can give etching, which may or may not be real. Where DFT's layers of a compound film's own elements, or of Al or Zn, gather into islands, atoms also pass straight between those and the solids, which can speed etching as well as growth, though a step's values are a lone adatom's. Other atoms first have to leave theirs.", "simulation": "Our own mean-field rate equations, with 15 sites a nm² and nothing fitted to measurements, ran from the clean face for up to 100 cycles. Residues can go on building up for thousands, so even a growth that isn't marked as still changing may later fall, or stop. By-products never return, one with a metal, Si or B but no C or H leaves no faster than its vapour pressure in that functional allows (where it isn't also a reactant, and the calculated solids and 100 Pa of O2 can make it up; RPBE's is often many powers of ten above the others', and can give false etching), and the face keeps its structure. In a cycle, residues stay on top and block the face, and a solid that their chemical potentials favour is only noted. The precursor was also run by itself, on the steps that all its cycles on this face share, and once more with its metal's carbides, nitrides, oxides and phosphides free to grow and one atomic layer of the film within reach. Any carbon of its own can also become graphite, with no barrier, in a third such run, and in no other. In those three its own O, and its N except on a nitride, are crowded as its other fragments are. No other solid has a surface of its own, so the model can miss the growth of an oxide that ends a real window. The cycles ended sooner only where they repeated exactly, or were very slow to integrate. Any others are marked as still changing if their deposit varied by over 5% plus 0.005 atoms a nm² in the last 30, unless they swing. A swing's mean can depend on the time steps. The metal and each calculated compound of the film's two elements can grow, with no barrier to nucleation or to mixing, though a bare metal atom reaches a compound only through its pure solid, and one atomic layer of the earlier film can react in each cycle, or in the whole of a reactant's run by itself. Many windows rest on that depth. Si or B that nothing takes up stays adsorbed, so its dose limits itself by assumption. Bare foreign adatoms that are under 1e-20 a site name no solid, unless the face also holds islands of them, or bare carbon chains.", "crowding": "A fragment's binding weakens as in DFT's layers of it, or of one with the same two or more atoms other than H, and steeply beyond the densest, which a small cell can make too sharp for a large ligand. Any other, and NH3, is raised by the layer's spreading pressure times its van der Waals footprint, and if it's volatile by at most its binding. Any attraction in DFT's layers is left out, unless single atoms gather into islands. A gas with a calculated vapour pressure counts as volatile above 1e-4 Pa, a sharp switch that can itself start or stop the growth. Only this cycle's own layers lend their curves, so another cycle on this face may crowd the same fragment differently. A molecule that may lie on top of the layer takes almost no room, so one that evaporates slowly can pile up past a layer. A metal complex's saddle is raised as its reactants are, and any other by the mean of its two sides. There are no hydrogen bonds between unlike species, so NH3 and H2O are hindered too much. In 5678 of our rev-vdW-DF2 calculations of a fragment or a saddle in a layer of another, made after this rule was chosen, the mean rise was 0.52 eV, and 0.80 eV by this rule, whose mean error was 0.50 eV (77% of the rises' mean size). 40% of those layers were of O, CO, Cl or F, and 75% on pure metals. A full layer can jam, since a step's products need their whole size in it, which can give a false lack of growth. Growth can be very sensitive to those sizes: making one residue 7% smaller cut one cycle's a hundredfold, and giving fragments that differ only in H their own sizes, in place of one, moved some onsets by over 200 K, in several functionals alike. The model also assumes that H crowds only H, that bare metal atoms crowd only each other, that a co-reactant's own O, N, halogen, Si, B, Al or Zn species crowd only each other (but for O beside a halide or oxide precursor), and that all the rest crowd each other. In DFT's layers those groups do crowd each other. The assumption stands in for a real layer's defects and for reactions on top of it, so the groups' amounts can add up to more than a real face holds. One further run has a single group."}, "checks_against_measurements": ["This model missed our pass mark against published processes (70% of each outcome right, and temperatures within 50 K, better than guessing their median and 75% in order). So did an earlier version, whose cases guided its changes. It ran at its own doses, on flat faces, and is fitted to no case, but wasn't built blind to any. Growth counted, self-limited or not, at any temperature that the paper tried, unless one foreign solid stayed favoured. The figures are rev-vdW-DF2's. Its new cases are too few for a pass. Of 6 processes that grew the metal, it grew it in 3, but all of those are just old cases with one more dose. In 6 that grew an oxide or a nitride, it grew no metal, but nothing else either. For 7 precursors, its temperatures of decomposition were a mean 219 K from the published ones (42% of the absolute temperature; +162 K with its sign), or 120 K (23%; +40 K) if their carbon can become graphite, against 85 K for guessing their median. Many of the published ones are only upper bounds, and one is disputed. On the old cases, which are no test of the changes, it grew the metal in 19 of the 24 that did (RPBE in 4, and rev-vdW-DF2 in 2 if every adsorbate crowds every other), and wrongly in 3 of the 11 that didn't. It was off by 78 K (16%; +58 K) in 18 lowest reported temperatures of growth, against 47 K for guessing, and by 267 K (50%; +255 K) in 8 of decomposition, or 126 K (24%; +37 K) with graphite, against 86 K. Temperatures outside 50 to 650 °C count as those ends, and without graphite 9 of the 15 precursors didn't decompose below 650 °C. Most of the processes that grew the metal burn the ligands of Ru, Rh or Ir, and none confirms the model's growth from a chloride, or of a silicide or an aluminide.", "The model also missed our pass mark on published processes for Co, Cu, Ni, Pt, W and four nitrides, with no silicide or aluminide among them. They were listed beforehand, but the model was then changed after runs on closely related cycles, and a few weren't calculated. In rev-vdW-DF2 it grew the metal in 13 of 15 that did (7 if every adsorbate crowds every other, and 4 in RPBE), though two of those were only a Cu precursor's own decomposition. The count stayed at 13 until more of nitrogen's steps were added, which made it 14, but that came after these results had been seen, so the gain is no test. It grew the metal in just 2 of 12 more that had been set aside as poorer tests. It grew a conducting nitride in 2 of 10 that did, and only from 450 °C. Of 28 that gave an oxide, another nitride or nothing, it wrongly grew the conductor in 11 (4 with that crowding), and nothing in 14. With O₂ or O₃ as the only co-reactant, all 12 processes of Co, Cu, Ni and W really gave oxides, but it gave the metal in 7. It was off by a mean 122 K (23% of the absolute temperature; +89 K with its sign) in 11 lowest reported temperatures of growth, most of all on the nitrides, against 79 K for guessing their median. In 11 temperatures of decomposition, many only bounds and none on Cu or Ni, it was off by 264 K (51%; +264 K), or 135 K (26%; +84 K) with graphite, against 66 K. Those figures count as 650 °C the 2 that didn't grow below that, and the 7 that didn't decompose (1 with graphite).", "Against the tabulated enthalpies of 26 whole reactions of 12 precursors (halides, carbonyls and RuO₄), for each molecule of precursor, the mean absolute error was 1.57 eV (47% of the mean size) in rev-vdW-DF2, 1.59 (47%) in r²SCAN+rVV10, 1.94 (57%) in optB88-vdW and 1.76 (52%) in RPBE. Every one was too far uphill in every method, so the methods' spread doesn't show this error. VASP repeated three of them in all but RPBE, and was a further 0.05 to 0.36 eV uphill (2% to 13% of the error). In rev-vdW-DF2, 93 differences between them of over 0.3 eV (5.1 on average) were 15% off, and 95% had the right sign. So rev-vdW-DF2 missed our pass mark (0.5 eV and 15%). For 3 that burn two precursors' ligands, the mean absolute error was 5.53 eV (8.9% of the mean size) in rev-vdW-DF2, 4.46 (7.1%) in r²SCAN+rVV10, 5.67 (9.1%) in optB88-vdW and 4.88 (7.8%) in RPBE. So rev-vdW-DF2 missed our pass mark (the same).", "Against 15 barriers of small molecules on Ru, Rh, Ir and NiAl, derived from measurements (three are those of functionals that match molecular beams, one of them RPBE), the mean absolute error was 0.41 eV (46% of the mean size) in rev-vdW-DF2, 0.50 (55%) in r²SCAN+rVV10, 0.35 (39%) in optB88-vdW and 0.16 (18%) in RPBE. On average rev-vdW-DF2 put the 7 from the gas 0.56 eV (77%) too low, the 5 splittings on the surface 0.29 eV (31%) too low and the 3 recombinations 0.28 eV (22%) too high. In rev-vdW-DF2, 29 differences between them of over 0.2 eV (0.87 on average) were 58% off, and 86% had the right sign. So rev-vdW-DF2 missed our pass mark (0.2 eV and 25%, with differences under 50% off and 85% right in sign). RPBE met it. Trends between faces are barely tested. No measured case had a halogen, a precursor or a large ligand, or was on Mo or a silicide.", "Against 9 binding energies of H, O and small molecules on Ru, Rh and Ir, derived from measurements, the mean absolute error was 0.33 eV (29% of the mean size) in rev-vdW-DF2, 0.49 (43%) in r²SCAN+rVV10, 0.33 (29%) in optB88-vdW and 0.29 (25%) in RPBE. In rev-vdW-DF2, all of them were too strong. RPBE's error is mostly that of NH₃ and two alkanes, which it binds too weakly or not at all. In rev-vdW-DF2, 7 differences between them of over 0.2 eV (0.61 on average) were 25% off, and 100% had the right sign. So rev-vdW-DF2 missed our pass mark (0.2 eV and 25%, with differences under 50% off and 85% right in sign). Trends between faces are barely tested. No measured case had a halogen, a precursor or a large ligand, or was on Mo or a compound."], "this_network": {"fragments": 48, "steps": {"with a saddle": 66, "with no saddle on their lowest proposed path": 4, "with an estimated top": 3, "dropped, since a fragment of theirs falls apart by itself": 1}, "layers": 11}, "how_steps_are_given": "Each functional's list is the reaction energy and the barrier (electronic, in eV), and log10 of the rate constant per second at 200, 300 and 400 °C. All are for the bare face, and count from reactants that lie apart, so crowding changes them. A rate is the constant times each reactant's coverage, and a landing's is for one site at its dose's pressure. The bonds and the prefactor are rev-vdW-DF2's, and the prefactor goes with the electronic barrier at 300 °C. The lists of fastest steps rank only scissions, chosen transfers and desorption, and not additions or most other reverse steps, which may be faster.", "cycle": {"simulation": "rev-vdW-DF2's at 425 °C", "outcome": "self-limited growth, off the film's composition", "its last cycle's balance for each Mo atom, to two figures, without traces but with side reactions, which an endless supply of gas can make huge": "8.9 MoBr4(g) + 8 SiH3CH3(g) → MoSi2(s) + 7.9 MoBr3(g) + 6 SiBr2(g) + 4 C2H2(g) + 20 H2(g)", "doubt": "For its gases to leave at 425 °C, the model's crowding has to weaken their binding: MoBr3's by at least 2.5 eV. On a real face they may stay, or react in another way.", "route": "One closed route along that cycle's net flows, for one unit of MoSi2. Others run beside it, so its net reaction needn't be the balance.", "net": {"reaction": "MoBr4(g) + 4 SiH3CH3(g) → MoSi2(s) + 2 SiBr2(g) + 2 C2H2(g) + 10 H2(g)", "electronic energy, and free energy at 200, 300 and 400 °C with each gas at 1 bar, in eV": {"rev-vdW-DF2": [6.6, 0.47, -0.57, -1.63], "r²SCAN+rVV10": [8.28, 2.15, 1.11, 0.05], "optB88-vdW": [7.14, 1.01, -0.03, -1.09], "RPBE": [7.16, 1.03, -0.01, -1.07]}, "agreement": "The functionals disagree on the sign at 300 °C, where they differ by up to 1.68 eV, or 391% of its mean size.", "by_other_methods": {"about": "Enthalpy at 298 K, partly from measurement. The gases and the solid's free atoms are in each method, in Gaussians, with rev-vdW-DF2's vibrations. The atoms condense by their elements' measured enthalpies of sublimation (CRC Handbook, 2000), and a compound forms from its elements in rev-vdW-DF2. It has no spin–orbit coupling, whose lowering of a heavy atom would put deposition further downhill. No rate or simulation uses it. Against the tabulated enthalpies of 12 reductions of gaseous halides and oxides by H₂, the mean absolute error was 0.46 eV (20% of the mean size) in ωB97M-V, 0.55 (23%) in ωB97M(2) and 0.35 (15%) in CCSD(T). So ωB97M-V missed our pass mark (0.5 eV and 15%). On the 26 reactions by which the slabs' methods were checked, the mean absolute error was 0.72 eV (21% of the mean size) in ωB97M-V, 0.85 (25%) in ωB97M(2) and 0.32 (9.4%) in CCSD(T). On the 3 that burn ligands, the mean absolute error was 1.68 eV (2.7% of the mean size) in ωB97M-V, 1.68 (2.7%) in ωB97M(2) and 0.32 (2.1%) in CCSD(T) (on the 1 that gave a value). No scored case had Rh or Ir.", "enthalpy_at_25_°C_eV": {"CCSD(T)": 4.96, "ωB97M-V": 5.28, "ωB97M(2)": 5.64}}}, "doses": [{"dose": "MoBr4", "sum": "MoBr4(g) + 4 Si* → MoSi2(s) + 2 SiBr2(g)", "steps": [{"step": "MoBr4(g) → MoBr4*", "rev-vdW-DF2": [-3.17, 0.0, 3.6, 3.6, 3.5], "r²SCAN+rVV10": [-3.04, 0.0, 3.6, 3.6, 3.5], "optB88-vdW": [-3.13, 0.0, 3.6, 3.6, 3.5], "RPBE": [-1.44, 0.0, 3.6, 3.6, 3.5]}, {"step": "MoBr4* → MoBr3* + Br*, with no saddle by assumption", "note": "Many starts of MoBr4* fell apart as they relaxed on the learned potential PET-MAD, so the simulation lets it split and rejoin with no saddle, beside any path that has one. DFT didn't test that.", "reaction_energy_eV": {"rev-vdW-DF2": -2.21, "r²SCAN+rVV10": -2.31, "optB88-vdW": -2.1, "RPBE": -1.96}}, {"step": "MoBr3* → MoBr2* + Br*", "rev-vdW-DF2": [-0.35, 0.46, 7.3, 8.1, 8.7], "r²SCAN+rVV10": [-0.41, 0.45, 7.4, 8.2, 8.8], "optB88-vdW": [-0.33, 0.49, 7.0, 7.9, 8.6], "RPBE": [-0.2, 0.5, 6.9, 7.8, 8.5], "bonds_at_the_saddle": "Mo–Br 4.01 Å", "log10_prefactor": 12.2}, {"step": "MoBr2* → MoBr* + Br*", "rev-vdW-DF2": [0.49, 1.37, -1.7, 0.8, 2.6], "r²SCAN+rVV10": [0.52, 1.46, -2.7, 0.0, 1.9], "optB88-vdW": [0.46, 1.36, -1.6, 0.9, 2.7], "RPBE": [0.39, 1.13, 0.9, 3.0, 4.5], "bonds_at_the_saddle": "Mo–Br 3.88 Å", "log10_prefactor": 12.9}, {"step": "MoBr* → Mo* + Br*", "rev-vdW-DF2": [0.52, 1.34, -1.3, 1.1, 2.9], "r²SCAN+rVV10": [0.58, 1.43, -2.3, 0.3, 2.2], "optB88-vdW": [0.5, 1.32, -1.1, 1.3, 3.1], "RPBE": [0.45, 1.15, 0.7, 2.8, 4.3], "bonds_at_the_saddle": "Mo–Br 3.49 Å", "log10_prefactor": 12.9}, {"step": "Br* + Si* → SiBr*", "times": "2", "rev-vdW-DF2": [0.26, 1.01, 2.1, 3.9, 5.3], "r²SCAN+rVV10": [0.26, 1.18, 0.2, 2.4, 4.0], "optB88-vdW": [0.2, 0.95, 2.7, 4.5, 5.7], "RPBE": [0.1, 1.1, 1.1, 3.1, 4.6], "bonds_at_the_saddle": "Si–Br 2.64 Å", "log10_prefactor": 12.8}, {"step": "SiBr* + Br* → SiBr2*", "times": "2", "rev-vdW-DF2": [0.48, 1.05, 1.7, 3.6, 5.0], "r²SCAN+rVV10": [0.52, 1.16, 0.5, 2.6, 4.1], "optB88-vdW": [0.44, 1.04, 1.8, 3.7, 5.1], "RPBE": [0.39, 1.02, 2.0, 3.9, 5.2], "bonds_at_the_saddle": "Br–Si 2.74 Å", "log10_prefactor": 12.9}, {"step": "SiBr2* → SiBr2(g)", "times": "2", "rev-vdW-DF2": [2.64, 2.64, -10.1, -5.4, -2.1], "r²SCAN+rVV10": [2.96, 2.96, -13.5, -8.2, -4.5], "optB88-vdW": [2.63, 2.63, -10.0, -5.3, -2.0], "RPBE": [1.8, 1.8, -1.2, 2.0, 4.2], "log10_prefactor": 17.8}, {"step": "Mo* → Mo(s)", "reaction_energy_eV": {"rev-vdW-DF2": -1.62, "r²SCAN+rVV10": -1.6, "optB88-vdW": -1.6, "RPBE": -1.41}}, {"step": "1/2 Mo(s) + Si* → 1/2 MoSi2(s)", "times": "2", "reaction_energy_eV": {"rev-vdW-DF2": -0.9, "r²SCAN+rVV10": -0.98, "optB88-vdW": -0.83, "RPBE": -0.88}}]}, {"dose": "SiH3CH3", "sum": "4 SiH3CH3(g) → 2 C2H2(g) + 10 H2(g) + 4 Si*", "steps": [{"step": "SiH3CH3(g) → SiH3CH3*", "times": "4", "rev-vdW-DF2": [-1.25, 0.0, 5.1, 5.0, 5.0], "r²SCAN+rVV10": [-1.38, 0.0, 5.1, 5.0, 5.0], "optB88-vdW": [-1.15, 0.0, 5.1, 5.0, 5.0], "RPBE": [-0.49, 0.0, 5.1, 5.0, 5.0]}, {"step": "SiH3CH3* → SiH2CH3* + H*, with no saddle by assumption", "times": "4", "note": "Many starts of SiH3CH3* fell apart as they relaxed on the learned potential PET-MAD, so the simulation lets it split and rejoin with no saddle, beside any path that has one. DFT didn't test that.", "reaction_energy_eV": {"rev-vdW-DF2": -0.69, "r²SCAN+rVV10": -0.7, "optB88-vdW": -0.73, "RPBE": -0.69}}, {"step": "SiH2CH3* → SiHCH3* + H*", "times": "4", "rev-vdW-DF2": [-0.06, 0.62, 6.7, 7.8, 8.6], "r²SCAN+rVV10": [-0.13, 0.6, 6.9, 8.0, 8.7], "optB88-vdW": [0.02, 0.66, 6.3, 7.4, 8.3], "RPBE": [-0.03, 0.53, 7.6, 8.6, 9.2], "bonds_at_the_saddle": "Si–H 1.83 Å", "log10_prefactor": 13.2}, {"step": "SiHCH3* → SiCH3* + H*", "times": "4", "rev-vdW-DF2": [-0.3, 0.33, 9.7, 10.2, 10.6], "r²SCAN+rVV10": [-0.32, 0.26, 10.5, 10.9, 11.2], "optB88-vdW": [-0.31, 0.33, 9.7, 10.2, 10.6], "RPBE": [-0.31, 0.16, 11.5, 11.7, 11.9], "bonds_at_the_saddle": "Si–H 1.89 Å", "log10_prefactor": 13.1}, {"step": "SiCH3* → CH3* + Si*", "times": "4", "rev-vdW-DF2": [0.54, 1.45, -2.9, -0.2, 1.6], "r²SCAN+rVV10": [0.59, 1.62, -4.6, -1.7, 0.4], "optB88-vdW": [0.63, 1.51, -3.5, -0.8, 1.2], "RPBE": [0.7, 1.6, -4.5, -1.6, 0.5], "bonds_at_the_saddle": "C–Si 2.22 Å", "log10_prefactor": 12.5}, {"step": "CH3* → CH2* + H*", "times": "4", "rev-vdW-DF2": [-0.02, 0.89, 4.6, 6.1, 7.1], "r²SCAN+rVV10": [-0.08, 0.97, 3.8, 5.4, 6.5], "optB88-vdW": [-0.02, 0.92, 4.4, 5.9, 7.0], "RPBE": [-0.09, 0.92, 4.4, 5.9, 6.9], "bonds_at_the_saddle": "C–H 1.88 Å", "log10_prefactor": 14.0}, {"step": "CH2* → CH* + H*", "times": "4", "rev-vdW-DF2": [-0.2, 0.59, 7.9, 8.8, 9.4], "r²SCAN+rVV10": [-0.19, 0.61, 7.6, 8.6, 9.2], "optB88-vdW": [-0.17, 0.64, 7.3, 8.3, 9.0], "RPBE": [-0.02, 0.67, 7.0, 8.0, 8.8], "bonds_at_the_saddle": "C–H 1.60 Å", "log10_prefactor": 13.9}, {"step": "2 CH* → C2H2*", "times": "2", "rev-vdW-DF2": [-0.11, 1.46, -2.8, -0.1, 1.9], "r²SCAN+rVV10": [-0.1, 1.59, -4.3, -1.3, 0.8], "optB88-vdW": [-0.14, 1.5, -3.2, -0.4, 1.6], "RPBE": [-0.17, 1.45, -2.7, 0.0, 2.0], "bonds_at_the_saddle": "C–C 1.96 Å", "log10_prefactor": 12.8}, {"step": "C2H2* → C2H2(g)", "times": "2", "rev-vdW-DF2": [2.72, 2.72, -10.9, -6.0, -2.6], "r²SCAN+rVV10": [2.94, 2.94, -13.3, -8.0, -4.2], "optB88-vdW": [2.65, 2.65, -10.1, -5.4, -2.0], "RPBE": [2.07, 2.07, -3.9, -0.2, 2.3], "log10_prefactor": 17.9}, {"step": "2 H* → H2*", "times": "10", "note": "Its top is the highest of several saddles.", "rev-vdW-DF2": [1.01, 1.18, 2.1, 4.3, 6.0], "r²SCAN+rVV10": [1.17, 1.29, 0.9, 3.4, 5.2], "optB88-vdW": [0.96, 1.14, 2.5, 4.7, 6.3], "RPBE": [0.86, 1.11, 2.8, 5.0, 6.5], "bonds_at_the_saddle": "H–H 0.76 Å", "log10_prefactor": 14.8}, {"step": "H2* → H2(g)", "times": "10", "rev-vdW-DF2": [0.06, 0.06, 11.4, 11.4, 11.3], "r²SCAN+rVV10": [0.05, 0.05, 11.5, 11.4, 11.4], "optB88-vdW": [0.07, 0.07, 11.3, 11.2, 11.2], "RPBE": [-0.01, 0.0, 12.2, 12.0, 11.8], "log10_prefactor": 11.9}]}]}, "competing_reactions": {"fastest_steps_of_each_reactant_and_ligand": {"MoBr4*": [{"step": "MoBr4* + Si* → MoBr3* + SiBr*", "note": "Its top isn't a converged saddle, but is held where a learned potential's was.", "rev-vdW-DF2": [-1.95, 0.0, 13.0, 13.1, 13.1], "r²SCAN+rVV10": [-2.05, 0.0, 13.0, 13.1, 13.1], "optB88-vdW": [-1.9, 0.0, 13.0, 13.1, 13.1], "RPBE": [-1.86, 0.0, 13.0, 13.1, 13.1], "log10_prefactor": 13.1}, {"step": "MoBr4* → MoBr3* + Br*, with no saddle by assumption", "values": "as above"}, {"step": "MoBr4* → MoBr3* + Br*", "note": "Its lowest proposed path had no saddle. Any further barrier is the height of a pose on that path over the lowest one.", "rev-vdW-DF2": [-2.21, 0.36, 9.0, 9.8, 10.3], "r²SCAN+rVV10": [-2.31, 0.28, 9.9, 10.5, 10.9], "optB88-vdW": [-2.1, 0.41, 8.5, 9.3, 9.9], "RPBE": [-1.96, 0.69, 5.6, 6.9, 7.9], "log10_prefactor": 12.9}, {"step": "MoBr4* → MoBr4(g)", "rev-vdW-DF2": [3.17, 3.17, -14.7, -9.0, -5.0], "r²SCAN+rVV10": [3.04, 3.04, -13.2, -7.8, -4.0], "optB88-vdW": [3.13, 3.13, -14.2, -8.6, -4.7], "RPBE": [1.44, 1.44, 3.8, 6.2, 7.9], "log10_prefactor": 18.9}], "SiH3CH3*": [{"step": "SiH3CH3* → SiH2CH3* + H*", "rev-vdW-DF2": [-0.69, 0.02, 12.7, 12.7, 12.7], "r²SCAN+rVV10": [-0.7, 0.03, 12.6, 12.7, 12.7], "optB88-vdW": [-0.73, 0.02, 12.7, 12.7, 12.7], "RPBE": [-0.69, 0.02, 12.8, 12.8, 12.8], "bonds_at_the_saddle": "Si–H 1.95 Å", "log10_prefactor": 12.9}, {"step": "SiH3CH3* → SiH3CH3(g)", "rev-vdW-DF2": [1.25, 1.25, 3.6, 5.8, 7.3], "r²SCAN+rVV10": [1.38, 1.38, 2.2, 4.7, 6.4], "optB88-vdW": [1.15, 1.15, 4.7, 6.8, 8.2], "RPBE": [0.49, 0.49, 11.7, 12.5, 13.0], "log10_prefactor": 16.8}, {"step": "SiH3CH3* → SiH3* + CH3*", "rev-vdW-DF2": [-0.2, 1.77, -5.9, -2.7, -0.4], "r²SCAN+rVV10": [-0.17, 1.87, -7.0, -3.6, -1.2], "optB88-vdW": [-0.23, 1.85, -6.7, -3.4, -1.0], "RPBE": [-0.05, 1.95, -7.8, -4.3, -1.8], "bonds_at_the_saddle": "C–Si 2.32 Å", "log10_prefactor": 12.9}]}, "the_precursor_alone": {"about": "One dose and purge of the precursor on the clean face at 400 °C, in rev-vdW-DF2's simulation.", "gases_given_off_less_taken_up_per_nm2": {"MoBr4(g)": -3.5, "MoBr3(g)": 0.56, "SiBr2(g)": 0.36, "Br2(g)": 0.0088}, "left_on_each_nm2": {"MoBr3*": 3.0, "SiBr2*": 1.3, "Br*": 0.079}, "doubt": "For its gases to leave at 400 °C, the model's crowding has to weaken their binding: MoBr3's by at least 2.6 eV. On a real face they may stay, or react in another way.", "one_of_its_routes": "3/8 Mo5Si3(s) + MoBr4(g) → 5/8 Mo3Si(s) + MoBr3* + 1/2 SiBr2*", "steps": [{"step": "MoBr4(g) → MoBr4*", "values": "as above"}, {"step": "MoBr4* → MoBr3* + Br*, with no saddle by assumption", "values": "as above"}, {"step": "3/4 Mo5Si3(s) → 5/4 Mo3Si(s) + Si*", "times": "1/2", "reaction_energy_eV": {"rev-vdW-DF2": 0.93, "r²SCAN+rVV10": 1.01, "optB88-vdW": 0.9, "RPBE": 0.94}}, {"step": "Br* + Si* → SiBr*", "times": "1/2", "values": "as above"}, {"step": "SiBr* + Br* → SiBr2*", "times": "1/2", "values": "as above"}]}, "by_thermodynamics": {"about": "Each reactant's most favourable overall reaction by itself or with the film, whatever its rate, among the calculated solids and this network's gases, by rev-vdW-DF2's free energy at 300 °C.", "MoBr4": {"reaction": "Mo5Si3(s) + MoBr4(g) → 2 Mo3Si(s) + SiBr4(g)", "electronic energy, and free energy at 200, 300 and 400 °C with each gas at 1 bar, in eV": {"rev-vdW-DF2": [-1.4, -1.19, -1.15, -1.11], "r²SCAN+rVV10": [-1.17, -0.96, -0.91, -0.87], "optB88-vdW": [-1.31, -1.1, -1.06, -1.01], "RPBE": [-1.0, -0.79, -0.75, -0.7]}, "agreement": "The functionals agree on the sign at 300 °C, where they differ by up to 0.40 eV, or 41% of its mean size."}, "SiH3CH3": {"reaction": "3/7 Mo5Si3(s) + SiH3CH3(g) → 8/7 MoSi2(s) + MoC(s) + 3 H2(g)", "electronic energy, and free energy at 200, 300 and 400 °C with each gas at 1 bar, in eV": {"rev-vdW-DF2": [-0.16, -1.35, -1.52, -1.71], "r²SCAN+rVV10": [0.06, -1.12, -1.3, -1.48], "optB88-vdW": [0.1, -1.09, -1.27, -1.45], "RPBE": [0.47, -0.71, -0.89, -1.07]}, "agreement": "The functionals agree on the sign at 300 °C, where they differ by up to 0.63 eV, or 51% of its mean size."}}, "decomposition_in_the_gas": {"method": "Single points in Gaussian bases in our DFT code, on PBE0-D3(BJ) structures, for the single steps that a search with the learned potential OrbMol-v2 found likeliest. Saddles have transition-state theory's rates, and bonds that break without one a ceiling, from rejoining at every collision. The rates are for 10 Pa of the vapour in 100 Pa of N2, and are forward ones alone, so less is lost where the products rejoin. Surfaces, chains and routes of several steps aren't counted, and can be far faster. Against 5 measured rates of silanes' and aluminium alkyls' eliminations at high pressure, the rates were off by a mean factor of 18.1 in ωB97M-V, 19.8 in PBE0-D3(BJ) and 86.0 in r²SCAN-D4. As free-energy barriers, in ωB97M-V, 8 differences between them of over 0.2 eV (0.68 on average) were 29% off, and 100% had the right sign. So ωB97M-V missed our pass mark (tenfold, with differences under 50% off and 85% right in sign). No transition metal's rate was checked, nor the slowing at low pressure. These rates aren't in the simulation.", "MoBr4": {"fastest_at_400_°C": "MoBr4 → MoBr3 + Br", "log10 of a ceiling on the calculated channels' forward rate per second at 200, 300 and 400 °C": {"ωB97M-V": [-12.1, -7.7, -4.7], "PBE0-D3(BJ)": [-14.4, -9.6, -6.3], "r²SCAN-D4": [-16.7, -11.4, -7.8], "ωB97M(2)": [-14.8, -9.8, -6.5], "CCSD(T)": [-13.7, -9.0, -5.8]}}, "SiH3CH3": {"fastest_at_400_°C": "SiH3CH3 → SiHCH3 + H2", "doubts": ["This molecule is one of the check's. At 915 °C and high pressure, ωB97M-V's rate for single molecules is 1.8 times too slow."], "log10 of the calculated channels' forward rate per second at 200, 300 and 400 °C": {"ωB97M-V": [-14.1, -9.2, -5.7], "PBE0-D3(BJ)": [-12.9, -8.2, -4.9], "r²SCAN-D4": [-12.6, -7.9, -4.7], "ωB97M(2)": [-15.1, -10.0, -6.4], "CCSD(T)": [-14.6, -9.5, -6.0]}}}}, "simulated_growth": {"about": "Simulated every 25 °C. Growth is the metal's atoms a nm² in the last cycle, and counts from 0.15. It's unlimited, as in chemical vapour deposition, if it's over 30 or if a dose of the precursor by itself still deposits over a quarter as much after 200 to 1,900 s of it, on the shared steps, which lack any traps or routes that this cycle's add. That deposit may then still be changing, by tenfold or more. What one reactant deposits otherwise is named at about that share, and etching is a net loss of the metal. Such rates assume an endless supply of gas. Self-limited growth needn't be saturated, since the cycle may clear the residues that stop a reactant by itself. A window is where growth is self-limited, the metal's share of the deposit is within 9 at.% of the film's, the precursor doesn't go on depositing with its residues, and no foreign solid is named. One is named only if it's favoured at the end of every dose (in unlimited growth, of the precursor's), among the elements and the incomplete set of compounds, nearly all binary, that were calculated. The face also has to hold over one atom a nm² of each of its foreign elements, even if only in whole ligands, so a solid may be favoured within a window too. Of several, the one that gains most for each of its atoms is named, though another may be more stable. Where the cycles swing, and no solid passes that test in all of them, one that passes it in over half of them is named. All four functionals put every checked deposition from a halide, a carbonyl or RuO4 too far uphill, by about half of its enthalpy's mean size, so a lack of growth, or etching, may be false even where they agree.", "doubt": "Any metal from the precursor by itself grows at this compound face's rates, though it would soon cover the face, so such growth may be false. MoBr3 leaves as fast as its vapour pressure in the model allows at 350 to 450 °C in rev-vdW-DF2; 400 to 500 °C in r²SCAN+rVV10; 375 to 475 °C in optB88-vdW. That rate is an upper bound, and the pressure can be several powers of ten off, so any etching, onset or end of growth there is unsure.", "rev-vdW-DF2": {"°C": [100, 150, 200, 250, 300, 350, 400], "Mo in a cycle": [0, 0, 0, 0, 0, 0, 0.13], "Si in a cycle": [0, 0, 0.058, 0, 0, 0, 0.26], "Mo from the precursor alone": [0, 0, 0, 0, 0, 0, 0], "at_400_°C_where_the_cycles_give_no_growth": {"left_on_each_nm2": {"Si*": 18, "MoBr3*": 2.5, "MoBr2*": 0.38, "Br*": 0.068}, "most_limiting_step": "MoBr* → Mo* + Br*, in the dose and purge of MoBr4. Its barrier on the bare face is 1.34 eV. Made ten times faster both ways, it raises the growth a few cycles later from 0.13 to 0.8, the most of 24 tried that pile up no residue. Over the last 20 of 200 more cycles the mean growth is 0.8 with that haste, and 0.13 without. It makes a bare adatom, which real growth may not need."}}, "r²SCAN+rVV10": {"°C": [100, 150, 200, 250, 300, 350, 400], "Mo in a cycle": [0, 0, 0, 0, 0, 0, 0], "Si in a cycle": [0, 0, 0.0062, 0, 0, 0, 0.0096], "Mo from the precursor alone": [0, 0, 0, 0, 0, 0, 0], "where_the_layer_swings_from_cycle_to_cycle_so_that_the_last_ones'_mean_is_given": "400 °C", "at_400_°C_where_the_cycles_give_no_growth": {"left_on_each_nm2": {"Si*": 18, "MoBr3*": 2.8, "MoBr2*": 0.2}}}, "optB88-vdW": {"°C": [100, 150, 200, 250, 300, 350, 400], "Mo in a cycle": [0, 0, 0, 0, 0, 0, 0.12], "Si in a cycle": [0, 0, 0.016, 0, 0, 0, 0.23], "Mo from the precursor alone": [0, 0, 0, 0, 0, 0, 0], "at_400_°C_where_the_cycles_give_no_growth": {"left_on_each_nm2": {"Si*": 18, "MoBr3*": 2.4, "MoBr2*": 0.43, "C*": 0.2}, "most_limiting_step": "MoBr* → Mo* + Br*, in the dose and purge of SiH3CH3. Its barrier on the bare face is 1.32 eV. Made ten times faster both ways, it raises the growth a few cycles later from 0.12 to 0.52, the most of 23 tried that pile up no residue. Over the last 20 of 200 more cycles the mean growth is 0.52 with that haste, and 0.12 without. It makes a bare adatom, which real growth may not need."}}, "RPBE": {"°C": [100, 150, 200, 250, 300, 350, 400], "Mo in a cycle": [0, 0, 0, 0, 0.25, 4.9, 6.5], "Si in a cycle": [0, 0, 0.011, 0, 0.5, 9.8, 13], "Mo from the precursor alone": [0, 0, 0, 0, 0, 0.0055, 0], "at_275_°C_where_the_cycles_give_no_growth": {"left_on_each_nm2": {"Si*": 14, "MoBr3*": 2.5, "SiCH3*": 1.1, "CH*": 0.49}, "most_limiting_step": "MoBr* → Mo* + Br*, in the dose and purge of SiH3CH3. Its barrier on the bare face is 1.15 eV. Made ten times faster both ways, it raises the growth a few cycles later from 0.031 to 0.13, the most of 27 tried that pile up no residue. Over the last 20 of 200 more cycles the mean growth is 0.13 with that haste, and 0.031 without. It makes a bare adatom, which real growth may not need."}}, "rev-vdW-DF2, if every adsorbate crowds every other": {"50 to 125 °C": "no growth of Mo5Si3, with solid MoBr2 favoured", "150 to 400 °C": "no growth of Mo5Si3", "425 to 600 °C": "self-limited growth, off the film's composition", "625 °C": "self-limited growth, off the film's composition; a dose converts or removes nearly all of the main solid within reach, so the amounts may depend on that assumed depth", "650 °C": "unlimited growth, off the film's composition; a dose converts or removes nearly all of the main solid within reach, so the amounts may depend on that assumed depth"}, "rev-vdW-DF2, if a metal atom can join or leave the film with one halogen, as at a kink": {"50 to 225 °C": "no growth of Mo5Si3, with solid C favoured", "250 °C": "no growth of Mo5Si3", "275 to 300 °C": "self-limited growth, off the film's composition", "325 to 350 °C": "self-limited growth, off the film's composition, with solid SiC favoured", "375 to 400 °C": "self-limited growth, off the film's composition", "425 to 450 °C": "self-limited growth, off the film's composition; a dose converts or removes nearly all of the main solid within reach, so the amounts may depend on that assumed depth", "475 to 500 °C": "self-limited growth, off the film's composition, with solid C favoured; a dose converts or removes nearly all of the main solid within reach, so the amounts may depend on that assumed depth", "525 to 625 °C": "unlimited growth, off the film's composition, with solid C favoured; a dose converts or removes nearly all of the main solid within reach, so the amounts may depend on that assumed depth", "650 °C": "unlimited growth, off the film's composition, with solid C favoured"}}, "one_simulated_cycle": {"about": "Cycle 13 of rev-vdW-DF2's simulation at 425 °C, on each nm². Only the largest amounts are given.", "doses": [{"dose": "MoBr4", "gases_given_off_less_taken_up": {"MoBr4(g)": -8.5, "MoBr3(g)": 7.6, "SiBr2(g)": 5.2}, "left_after_its_purge": {"Si*": 11, "MoBr3*": 1.4, "MoBr2*": 1.3, "Br*": 0.28, "C*": 0.068}, "change_in_solids": {"MoSi2(s)": 0.47}}, {"dose": "SiH3CH3", "gases_given_off_less_taken_up": {"H2(g)": 19, "SiH3CH3(g)": -7.6, "C2H2(g)": 3.8, "SiBr2(g)": 0.54, "CH3(g)": 0.013, "HBr(g)": 0.0064}, "left_after_its_purge": {"Si*": 17, "MoBr2*": 1.4, "MoBr3*": 0.83, "Br*": 0.77, "C*": 0.06}, "change_in_solids": {"MoSi2(s)": 0.48}}]}, "simulated_window_up_to_400_°C": {"rev-vdW-DF2": "none", "r²SCAN+rVV10": "none", "optB88-vdW": "none", "RPBE": "none", "agreement": "No functional has one.", "rev-vdW-DF2, if every adsorbate crowds every other": "none", "rev-vdW-DF2, if a metal atom can join or leave the film with one halogen, as at a kink": "none", "self-limited growth, without the window's other conditions": {"rev-vdW-DF2": "none", "r²SCAN+rVV10": "none", "optB88-vdW": "none", "RPBE": "300 to 400 °C"}}}